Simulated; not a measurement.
{"formula": "C4H9FeN2O2S", "space_group": "C2/m", "property": "effective masses", "method": {"name": "r²SCAN+rVV10 without spin–orbit coupling or phonons, as the bare bands' conductivity masses, averaged over each edge's carriers at 300 K", "program": "The DFT code and BoltzTraP2 26.3.1"}, "notes": ["A carrier's mass is the harmonic mean over directions.", "The distance to the next band is the least at one k-point, among the states within 0.1 eV of the edge.", "The moments are held in their order, which a real crystal may have lost at 300 K. Another order, even of nearly the same energy, can halve or double a heavy mass.", "Values are capped at 50 mₑ. A heavier mass is only rough, and the interpolation's noise can make it far too light.", "Coordinates of k are in the reciprocal axes of the conventional cell.", "The remaining notes are on the crystal's structure and ground state.", "Without a U, the gap in r²SCAN+rVV10 of a compound with moments on an open d shell can be several times too narrow.", "r²SCAN+rVV10 can choose the wrong magnetic order, or give one to a crystal that really has none."], "caution": "Some of these results are doubtful; see the notes after them.", "values": {"electron_mass_mₑ": "over 50", "electron_masses_by_direction_mₑ": {"along b": "over 50", "along a": "over 50", "normal to the ab plane": "over 50"}, "electron_density_of_states_mass_mₑ": 19, "effective_density_of_conduction_states_at_300_K_per_cm3": 2e+21, "conduction_bottom_at": "zone-boundary point k = (0, 0, 0.5)", "distance_to_the_next_conduction_band_of_its_spin_eV": 0.38, "hole_mass_mₑ": 31, "hole_masses_by_direction_mₑ": {"at 19° from the normal to the ab plane": 22, "along b": 29, "at 19° from a": "over 50"}, "hole_density_of_states_mass_mₑ": 12, "effective_density_of_valence_states_at_300_K_per_cm3": 1.1e+21, "valence_top_at": "zone-boundary point k = (1, 0, −0.5)", "distance_to_the_next_valence_band_of_its_spin_eV": 0.28}, "structure": {"cell": {"a": 11.599, "b": 12.212, "c": 5.632, "beta": 109.18}, "sites": [["N", "8j", 0.069, 0.1779, 0.2556], ["H", "4i", 0.3888, 0, 0.5214], ["H", "8j", 0.0569, 0.3955, 0.8102], ["H", "8j", 0.1575, 0.3947, 0.1247], ["H", "8j", 0.196, 0.3232, 0.8869], ["H", "8j", 0.2499, 0.4276, 0.5498], ["Fe", "4g", 0, 0.1084, 0], ["C", "4i", 0.2874, 0, 0.131], ["C", "4i", 0.2926, 0, 0.4031], ["C", "8j", 0.1529, 0.3969, 0.9284], ["O", "8j", 0.1111, 0.2417, 0.4148], ["S", "4i", 0.1288, 0, 0.8984]], "relaxed_in": "r²SCAN+rVV10", "starting_structure": "a measured one from the Crystallography Open Database"}, "ground_state": {"method": "r²SCAN+rVV10", "program": "dft", "energy_above_hull_meV_per_atom": 332, "magnetic_order": "antiferromagnetic"}, "notes_on_the_results": {"notes": ["Electrons, whose edge lies at the zone-boundary point k = (0, 0, 0.5): 53 mₑ along b, 56 along a and 280 normal to the ab plane, with a harmonic mean of 75. Their density-of-states mass, with all bands and valleys, is 18.5 mₑ. At the edge's own wavevector, the next band of its spin lies 0.48 eV higher. Among the states within 0.1 eV of the edge, that vertical distance falls to about 0.38 eV.", "Holes, whose edge lies at the zone-boundary point k = (1, 0, −0.5): 22.2 mₑ at 19° from the normal to the ab plane, 28.9 along b and 57 at 19° from a, with a harmonic mean of 30.9. Their density-of-states mass, with all bands and valleys, is 12.4 mₑ. At the edge's own wavevector, the next band of its spin lies 0.37 eV lower. Among the states within 0.1 eV of the edge, that vertical distance falls to about 0.28 eV.", "HSE06 puts the conduction bottom at Γ, so the electrons' masses may differ from these.", "The gap of these bands, 1.96 eV, is well under HSE06's, 3.41, but HSE06 can overstate the gaps of such compounds, so either may be the nearer.", "The remaining notes are on the crystal's structure and ground state.", "Its volume ends 6% smaller than in the measured structure from which it began. The calculation leaves out thermal and zero-point expansion."], "on_the_method": {"known_error": "We have no test on magnets or on crystals of molecules or on bands as narrow as its electrons' and holes', whose masses depend strongly on the functional, and whose real carriers often hop as small polarons."}}, "run_times": {"this_property": ["r²SCAN+rVV10 single point with band energies, 4 runs (38 atoms, 105 k-points, spin-polarised): from 42 s (bands at 40 k-points) to 3.5 min (bands at 320 k-points) on 16 vCPUs, summing to 7.9 min.", "BoltzTraP2, band interpolation and Boltzmann transport (38 atoms, 10 bands, 47 irreducible k-points): 4 s on 4 vCPUs (AMD EPYC).", "Together these used 2.1 vCPU-hours."]}}